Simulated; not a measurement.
{"formula": "BiSCl", "space_group": "Pnma", "property": "the gap in a hybrid whose exact exchange follows the crystal's screening at every distance", "method": {"name": "a range-separated dielectric-dependent hybrid, starting from the crystal as relaxed in r²SCAN+rVV10", "program": "dft", "run_in": "DD-RSH-CAM with spin–orbit coupling", "in_general": "DD-RSH-CAM (Chen et al., 2018, Phys. Rev. Materials 2, 073803) has full exact exchange at short range, and at long range a share 1/ε∞, by r²SCAN. Elements beyond Ni bring spin–orbit coupling, except beside some lanthanides. Zero-point motion is omitted. On 37 semiconductors without O or Cu, at measured cells, its mean error was 0.16 eV, and plain HSE06's 0.22. Many oxides' gaps are 0.5 to 1 eV too wide. The DFT code gives the permittivity, the screening and the levels. Our own scripts fit the range, and find the band edges, taking levels between the k-mesh's points from a like hybrid of shorter range."}, "values": {"band_gap_by_DD-RSH-CAM_in_eV": 2.22, "excess_of_the_least_direct_gap_over_the_band_gap_by_DD-RSH-CAM_in_eV": 0.1, "electronic_permittivity_by_r²SCAN": 6.7, "inverse_range_of_the_screening_in_Å⁻¹": 1.23}, "structure": {"cell": {"a": 7.815, "b": 3.99, "c": 9.898}, "sites": [["Bi", "4c", 0.1394, 0.25, 0.1342], ["S", "4c", 0.3225, 0.25, 0.451], ["Cl", "4c", 0.0175, 0.25, 0.6909]], "relaxed_in": "r²SCAN+rVV10", "starting_structure": "a measured one from the Crystallography Open Database"}, "notes_on_the_results": {"notes": ["The DFT code calculated the crystal as relaxed in r²SCAN+rVV10, with no atom moved, and made its orbitals self-consistent in the dielectric-dependent hybrid DD-RSH-CAM. Here its share of exact exchange falls from 100% at short range to 14.9% at long range, and the rest is PBE's. The share is half way down when two electrons are 0.39 Å apart.", "The share at long range is the inverse of the electronic permittivity, which by perturbation theory in r²SCAN is 6.70, the mean of the principal values 5.59, 6.57 and 7.93.", "The inverse range, μ = 1.23 Å⁻¹, is fitted to the screening, as calculated at 1266 wavevectors in the random-phase approximation on r²SCAN's bands.", "Band gap in DD-RSH-CAM, with spin–orbit coupling: 2.22 eV, indirect, from a point near k = (0, 0.17, 0) to Γ. At their nearest, the two edges' k-points lie 0.26 Å⁻¹ apart. The least direct gap is 2.32 eV, at Γ. Without the coupling the band gap is 2.82 eV. The change that the coupling makes was found on a coarser k-mesh. Here k is in the reciprocal axes of the conventional cell."]}, "run_times": {"this_calculation": ["r²SCAN DFPT permittivity and Born charges with their ground state (12 atoms, 60 k-points, further k-points of its own for the field's response): 34 s on 16 vCPUs (AMD EPYC).", "RPA@r²SCAN dielectric matrix at one q-point with its ground state (12 atoms, 2 k-points, 1,287 empty bands, 150 eV screening cutoff): 37 s on 16 vCPUs (Intel Xeon).", "DD-RSH-CAM single point, 2 runs (12 atoms): 29 s (20 k-points) and 77 s (32 k-points) on 16 vCPUs.", "DD-RSH-CAM's screened stand-in single point with band energies, 2 runs (12 atoms): 94 s (20 k-points, bands at 4 k-points) and 1.7 min (32 k-points, bands at 2 k-points) on 16 vCPUs (Intel Xeon).", "r²SCAN+SOC single point with band energies (12 atoms, 24 k-points, with a search for the band edges over many further k-points): 30 s on 16 vCPUs (AMD EPYC).", "DD-RSH-CAM+SOC single point (12 atoms, 20 k-points): 5.4 min on 16 vCPUs (Intel Xeon).", "DD-RSH-CAM's screened stand-in+SOC single point with band energies (12 atoms, 20 k-points, bands at 1 k-point): 18 min on 16 vCPUs (Intel Xeon).", "Together these used 7.9 vCPU-hours."]}}